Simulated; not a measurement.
{"series": "CH3C(O)CHCCH* → CH3CCHCCH* + O*, on the clean faces of conductors", "what_changes": "the face", "about": "These values are gathered from the members' own records, and the series may have further members that aren't given here. A pair of members is compared in the methods that have both. The methods disagree on it if two put it in opposite orders, each by more than any stated margin, and it's otherwise too close to tell if one is within that margin. Signs are counted likewise. A percentage is null where the mean size is within the margin. Agreement between methods doesn't show that they're right.", "quantities": [{"quantity": "the reaction's energy, in eV", "methods_and_checks": ["Plane-wave PAW DFT. rev-vdW-DF2 made the structures and vibrations, from starts that learned potentials proposed, and r²SCAN+rVV10, optB88-vdW and RPBE are single points on those structures. optB88-vdW is close kin to rev-vdW-DF2, so their agreement shows little, and RPBE has no dispersion, so it binds large fragments too weakly. A star marks what is adsorbed. Each fragment is alone in its cell on a clean face, where a film that grows is crowded and rough. Energies are electronic, with no zero-point energy unless they say so. Against 9 binding energies of H, O and small molecules on Ru, Rh and Ir, derived from measurements, the mean absolute error was 0.33 eV (29% of the mean size) in rev-vdW-DF2, 0.49 (43%) in r²SCAN+rVV10, 0.33 (29%) in optB88-vdW and 0.29 (25%) in RPBE. In rev-vdW-DF2, all of them were too strong. RPBE's error is mostly that of NH₃ and two alkanes, which it binds too weakly or not at all. In rev-vdW-DF2, 7 differences between them of over 0.2 eV (0.61 on average) were 25% off, and 100% had the right sign. So rev-vdW-DF2 missed our pass mark (0.2 eV and 25%, with differences under 50% off and 85% right in sign). Trends between faces are barely tested. No measured case had a halogen, a precursor or a large ligand, or was on Mo or a compound."], "members": [{"member": "IrAl(110)", "rev-vdW-DF2": 0.12, "r²SCAN+rVV10": 0.07, "optB88-vdW": 0.13, "RPBE": 0.28}, {"member": "Mo(321)", "rev-vdW-DF2": -1.49, "r²SCAN+rVV10": -1.56, "optB88-vdW": -1.4, "RPBE": -1.11}], "agreement": {"margin": 0.05, "all methods but RPBE": {"on_each_member's_sign": {"agree": 2, "disagree": 0}, "on_each_pair's_order": {"agree": 1, "disagree": 0}}, "all methods": {"on_each_member's_sign": {"agree": 2, "disagree": 0}, "on_each_pair's_order": {"agree": 1, "disagree": 0}}, "r²SCAN+rVV10 against rev-vdW-DF2": {"on_each_member's_sign": {"agree": 2, "disagree": 0}, "on_each_pair's_order": {"agree": 1, "disagree": 0}, "mean_difference": -0.06, "mean_absolute_difference_as_percent_of_the_mean_size": 7.5, "mean_absolute_difference_in_changes_between_members_as_percent_of_their_mean_size": 1.2}, "optB88-vdW against rev-vdW-DF2": {"on_each_member's_sign": {"agree": 2, "disagree": 0}, "on_each_pair's_order": {"agree": 1, "disagree": 0}, "mean_difference": 0.05, "mean_absolute_difference_as_percent_of_the_mean_size": 6.2, "mean_absolute_difference_in_changes_between_members_as_percent_of_their_mean_size": 5.0}, "RPBE against rev-vdW-DF2": {"on_each_member's_sign": {"agree": 2, "disagree": 0}, "on_each_pair's_order": {"agree": 1, "disagree": 0}, "mean_difference": 0.27, "mean_absolute_difference_as_percent_of_the_mean_size": 33.5, "mean_absolute_difference_in_changes_between_members_as_percent_of_their_mean_size": 13.7}}}, {"quantity": "the barrier, as the rise from the reactants to the highest of them, the top and the products, in eV", "methods_and_checks": ["Plane-wave PAW DFT. rev-vdW-DF2 made the structures and vibrations, from starts that learned potentials proposed, and r²SCAN+rVV10, optB88-vdW and RPBE are single points on those structures. optB88-vdW is close kin to rev-vdW-DF2, so their agreement shows little, and RPBE has no dispersion, so it binds large fragments too weakly. A star marks what is adsorbed. Each fragment is alone in its cell on a clean face, where a film that grows is crowded and rough. Energies are electronic, with no zero-point energy unless they say so. Against 15 barriers of small molecules on Ru, Rh, Ir and NiAl, derived from measurements (three are those of functionals that match molecular beams, one of them RPBE), the mean absolute error was 0.41 eV (46% of the mean size) in rev-vdW-DF2, 0.50 (55%) in r²SCAN+rVV10, 0.35 (39%) in optB88-vdW and 0.16 (18%) in RPBE. On average rev-vdW-DF2 put the 7 from the gas 0.56 eV (77%) too low, the 5 splittings on the surface 0.29 eV (31%) too low and the 3 recombinations 0.28 eV (22%) too high. In rev-vdW-DF2, 29 differences between them of over 0.2 eV (0.87 on average) were 58% off, and 86% had the right sign. So rev-vdW-DF2 missed our pass mark (0.2 eV and 25%, with differences under 50% off and 85% right in sign). RPBE met it. Trends between faces are barely tested. No measured case had a halogen, a precursor or a large ligand, or was on Mo or a silicide."], "members": [{"member": "IrAl(110)", "rev-vdW-DF2": 1.04, "r²SCAN+rVV10": 1.1, "optB88-vdW": 1.06, "RPBE": 1.33}, {"member": "Mo(321)", "rev-vdW-DF2": 0.25, "r²SCAN+rVV10": 0.3, "optB88-vdW": 0.4, "RPBE": 1.04}], "agreement": {"margin": 0.05, "all methods but RPBE": {"on_each_member's_sign": {"agree": 2, "disagree": 0}, "on_each_pair's_order": {"agree": 1, "disagree": 0}}, "all methods": {"on_each_member's_sign": {"agree": 2, "disagree": 0}, "on_each_pair's_order": {"agree": 1, "disagree": 0}}, "r²SCAN+rVV10 against rev-vdW-DF2": {"on_each_member's_sign": {"agree": 2, "disagree": 0}, "on_each_pair's_order": {"agree": 1, "disagree": 0}, "mean_difference": 0.055, "mean_absolute_difference_as_percent_of_the_mean_size": 8.5, "mean_absolute_difference_in_changes_between_members_as_percent_of_their_mean_size": 1.3}, "optB88-vdW against rev-vdW-DF2": {"on_each_member's_sign": {"agree": 2, "disagree": 0}, "on_each_pair's_order": {"agree": 1, "disagree": 0}, "mean_difference": 0.085, "mean_absolute_difference_as_percent_of_the_mean_size": 13.2, "mean_absolute_difference_in_changes_between_members_as_percent_of_their_mean_size": 16.5}, "RPBE against rev-vdW-DF2": {"on_each_member's_sign": {"agree": 2, "disagree": 0}, "on_each_pair's_order": {"agree": 1, "disagree": 0}, "mean_difference": 0.54, "mean_absolute_difference_as_percent_of_the_mean_size": 83.7, "mean_absolute_difference_in_changes_between_members_as_percent_of_their_mean_size": 63.3}}}]}